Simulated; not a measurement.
{"formula": "Nd(NO3)3·6H2O", "space_group": "P-1", "property": "orbital make-up of the electronic states", "method": {"name": "r²SCAN+rVV10, with Löwdin's projections of the states", "program": "our DFT code", "known_error": "In our tests on 61 crystals, our DFT code and VASP agreed within 0.05 eV on a centre and 1 point on a share nine times in ten, but another choice of orbitals often changes a share by 10 to 60% of itself, and typically moves a centre by 0.1 eV, or by 0.3 for an early metal's d and 0.7 for a metal's p."}, "notes": ["Our DFT code projects the states on free atoms' orbitals, made orthogonal by Löwdin's method, and our own script averages over energy, so counts and shares are approximate.", "A shell's centre is the mean energy of the middle 80% of its filled states, over all its element's atoms, and its marks are the means around their 10% and 90% points. Its count includes its share of the bonds, so a formally empty shell has one too.", "What a shell has below the lowest energy that is counted, as in the 2s bands of N, O and F, is left out, so its count can be short.", "Energies are from the valence-band top, and states are counted down to −12 eV. A shell may have gaps between its marks, so its centre is a mean and needn't be a level. Weight in a distant band can pull a mark far out, and the centre too.", "The shares of the highest filled and the lowest empty state are means over any states that are degenerate with them. Those within 0.3 eV can differ, since a flatter band nearby can outweigh that state.", "The rest of the states lies in shells that aren't named, such as most elements' outer s, or in no orbital, as between the atoms. Most metals' empty p shells aren't projected on, so their neighbours' counts and shares take in part of that weight.", "The d shell of Nd is wide enough to take in part of the neighbours' states, so its weight in the filled states can be too high.", "The remaining notes are on the crystal's structure and ground state.", "Nd is calculated as trivalent, with its 4f electrons held in the core, so their moment and levels are left out. Its PAW file is pslibrary's, regenerated with an added f projector that was set by agreement with VASP.", "The gap in r²SCAN+rVV10 is usually too narrow, but the 4f levels that are left out, above all Pr's and Tb's, can really lie inside a wide gap, and make the real one narrower still."], "caution": "The crystal's structure or ground state is in some doubt; see the notes after the results.", "structure": {"cell": {"a": 6.555, "b": 8.952, "c": 11.543, "alpha": 69.17, "beta": 88.24, "gamma": 70.55}, "sites": [["N", "2i", 0.0653, 0.1635, 0.0059], ["N", "2i", 0.0734, 0.1667, 0.6747], ["N", "2i", 0.1804, 0.2688, 0.3151], ["H", "2i", 0.2016, 0.5341, 0.9909], ["H", "2i", 0.2196, 0.5303, 0.4843], ["H", "2i", 0.2411, 0.841, 0.4376], ["H", "2i", 0.2747, 0.8329, 0.8815], ["H", "2i", 0.3017, 0.749, 0.2124], ["H", "2i", 0.3667, 0.8937, 0.1131], ["H", "2i", 0.382, 0.6791, 0.633], ["H", "2i", 0.395, 0.6628, 0.7746], ["H", "2i", 0.3945, 0.3594, 0.0269], ["H", "2i", 0.4212, 0.8966, 0.473], ["H", "2i", 0.4131, 0.3564, 0.5444], ["H", "2i", 0.4571, 0.8707, 0.7993], ["Nd", "2i", 0.1956, 0.4034, 0.7742], ["O", "2i", -0.004, 0.9272, 0.9024], ["O", "2i", 0.0309, 0.0739, 0.6302], ["O", "2i", 0.0641, 0.6933, 0.065], ["O", "2i", 0.0733, 0.6966, 0.324], ["O", "2i", 0.0896, 0.3398, 0.3894], ["O", "2i", 0.1018, 0.3401, 0.2022], ["O", "2i", 0.2604, 0.1336, 0.7216], ["O", "2i", 0.2577, 0.1161, 0.9791], ["O", "2i", 0.2842, 0.4479, 0.9587], ["O", "2i", 0.2992, 0.4472, 0.5629], ["O", "2i", 0.3402, 0.1372, 0.3501], ["O", "2i", 0.3878, 0.6018, 0.7196], ["O", "2i", 0.3848, 0.7967, 0.4837], ["O", "2i", 0.4189, 0.7792, 0.8599], ["O", "2i", 0.4237, 0.7781, 0.174]], "relaxed_in": "r²SCAN+rVV10", "starting_structure": "a calculated one from the Materials Project"}, "values": {"filled_shells": {"N 2p": {"electrons_per_atom": 1.8, "centre_eV": -7.62, "lower_mark_eV": -8.2, "upper_mark_eV": -6.9}, "H 1s": {"electrons_per_atom": 0.4, "centre_eV": -6.62, "lower_mark_eV": -8.0, "upper_mark_eV": -3.9}, "Nd 5d": {"electrons_per_atom": 1.1, "centre_eV": -3.53, "lower_mark_eV": -7.9, "upper_mark_eV": -0.9}, "O 2p": {"electrons_per_atom": 4.7, "centre_eV": -3.2, "lower_mark_eV": -7.7, "upper_mark_eV": -0.7}}, "shares_within_0.3_eV_of_the_valence_band_top_percent": {"O 2p": 98, "Nd 5d": 1, "the rest": 1}, "shares_within_0.3_eV_of_the_conduction_band_bottom_percent": {"O 2p": 54, "N 2p": 38, "Nd 5d": 2, "H 1s": 2, "the rest": 4}, "shares_of_the_highest_filled_state_percent": {"O 2p": 98, "Nd 5d": 1, "the rest": 1}, "shares_of_the_lowest_empty_state_percent": {"O 2p": 54, "N 2p": 38, "Nd 5d": 2, "H 1s": 2, "the rest": 4}}, "ground_state": {"method": "r²SCAN+rVV10", "program": "our DFT code", "energy_above_hull_meV_per_atom": 0, "magnetic_order_without_4f_moments": "none"}, "notes_on_the_results": {"notes": ["The remaining notes are on the crystal's structure and ground state.", "Learned potentials relaxed some other structures of this formula and put them higher, and DFT didn't calculate them, so one may still be lower."]}, "run_times": {"this_property": ["Our DFT code, r²SCAN+rVV10 single point with density of states (62 atoms, 48 k-points, 378-point k-mesh for the density of states): 3.8 min on 16 vCPUs (Intel Xeon)."]}}